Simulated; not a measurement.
{"formula": "Mn3VSb2(PO4)6", "space_group": "R3", "property": "magnetic ground state among collinear orders", "method": {"name": "r²SCAN+U (U = 1.7 eV on Mn and 1 eV on V)", "program": "dft", "known_error": "On oxides and halides with a U in our tests, it told rightly whether a magnet has a net moment or is an antiferromagnet in 158 of 184, missed measured ordered moments by 0.3 μB on average, and gave an order to 10 of 11 that really have none. Its competing phases and elements may have used any of our builds. Put on one zero, their energies agreed within 0.13 meV per atom in nine of ten, but about one magnetic run in fifty ended in another state."}, "notes": ["The moments are spins alone, and a site's is that within a sphere whose radius is about 0.4 of its atom's shortest bond.", "A label such as Mn1 counts that element's sites, in the structure's order.", "The values with spin–orbit coupling rest on a further run, with no atom moved and the spins started along c. All the others leave it out.", "In our tests on oxides, the gap in r²SCAN with a U missed measured ones by 0.5 eV on average, and was about as often too wide as too narrow."], "caution": "Some of these results are doubtful; see the notes after them.", "structure": {"cell": {"a": 8.428, "c": 22.809}, "sites": [["Mn", "3a", 0, 0, 0], ["Mn", "3a", 0, 0, 0.1719], ["Mn", "3a", 0, 0, 0.4863], ["V", "3a", 0, 0, 0.6947], ["Sb", "3a", 0, 0, 0.3148], ["Sb", "3a", 0, 0, 0.8594], ["P", "9b", 0.0056, 0.7218, 0.5886], ["P", "9b", 0.0234, 0.3589, 0.7551], ["O", "9b", 0.0302, 0.8253, 0.5323], ["O", "9b", -0.0448, 0.1537, 0.7422], ["O", "9b", 0.0286, 0.8249, 0.6445], ["O", "9b", 0.0395, 0.2357, 0.0328], ["O", "9b", 0.0593, 0.8534, 0.2558], ["O", "9b", 0.1548, 0.4127, 0.8067], ["O", "9b", 0.19, 0.4779, 0.102], ["O", "9b", 0.1521, 0.6588, 0.5871]], "relaxed_in": "r²SCAN+U (U = 1.7 eV on Mn and 1 eV on V)", "starting_structure": "a calculated one from the Materials Project"}, "values": {"magnetic_order": "ferrimagnetic", "kind_of_order_is_decided_in_this_method": false, "net_moment_μB_per_formula_unit": 2.0, "magnetisation_T": 0.05, "site_moments_μB": {"Mn1": 4.01, "Mn2": -4.11, "Mn3": 2.7, "V": -0.83}, "with_spin_orbit": {"sizes_of_spin_moments_μB": {"Mn": {"from": 2.7, "to": 4.11}, "V": 0.83}, "net_spin_moment_μB_per_formula_unit": 2.0}, "without_it_on_the_same_k_points": {"sizes_of_spin_moments_μB": {"Mn": {"from": 2.7, "to": 4.11}, "V": 0.83}, "net_spin_moment_μB_per_formula_unit": 2.0}, "list_of_orders": [{"order": "the ground state's order (spins opposed in all of the Mn1–Mn2 pairs at 3.92 Å, all of the Mn3–V pairs at 4.75 Å and all of the Mn1–V pairs at 4.91 Å)", "energy_meV_per_magnetic_atom": -0.7}, {"order": "parallel spins", "energy_meV_per_magnetic_atom": 0}, {"order": "spins opposed in none of the Mn1–Mn2 pairs at 3.92 Å, all of the Mn3–V pairs at 4.75 Å and none of the Mn1–V pairs at 4.91 Å", "energy_meV_per_magnetic_atom": 2.1}, {"order": "Mn opposed to V (spins opposed in none of the Mn1–Mn2 pairs at 3.92 Å, all of the Mn3–V pairs at 4.75 Å and all of the Mn1–V pairs at 4.91 Å)", "energy_meV_per_magnetic_atom": 5.1}]}, "ground_state": {"method": "r²SCAN+U", "program": "dft", "energy_above_hull_meV_per_atom": 91}, "notes_on_the_results": {"notes": ["By their coarse meshes of k-points, the list's energies can be several meV off.", "The crystal's relaxation moved far from the starting structure.", "The magnetic order is undecided, since the lowest states are too close to rank with confidence. One of them has a net moment of 14.0 μB per formula unit, and the values are for another. Spins are opposed in all of the Mn1–Mn2 pairs at 3.92 Å and in all of the Mn3–V pairs at 4.75 Å.", "This is the lowest state found from 32 collinear starts. The list's distances and energies, per Mn or V atom, are from rougher runs with fewer k-points, on the structure relaxed from parallel spins. With the full k-points, and relaxed only where that promised a gain, this state lies 0.7 meV per Mn or V atom below parallel spins. Relaxing this order promised next to no gain, so its structure is the one to which the parallel start relaxed. The gap depends on the order: in r²SCAN+U and on the same k-points, another state, with a net moment of 14.0 μB per formula unit, has a gap that is 0.16 eV narrower. The list leaves out further states, from +2.5 up.", "The electrons with a U may settle in several states, and this is the lowest that a search found in this cell."]}}